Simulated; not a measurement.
{"material": "amorphous Ta₇₁Ba₂₉ oxide", "family": "optical oxide films and glasses", "design": {"base": "Ta", "second": "Ba", "second_percent": 29, "third": null, "third_percent": 0, "fourth": null, "fourth_percent": 0}, "nominal_atomic_percent": {"Ba": 9.46, "O": 67.37, "Ta": 23.16}, "method": "One cell of this glass, which learned potentials quenched from the melt and DFT then relaxed. One cell's values scatter about the glass's. Springs kept the hot anions from pairing. So fast a quench leaves more disorder than a real glass has, and the composition may really crystallise or unmix. VASP then calculated the cells in r²SCAN+rVV10 at one k-point, without spin. A cell counts as relaxed if no force is over 0.15 eV/Å. A learned potential proposes how the ions follow a strain or a field, and directions in which it slides are pinned. That can leave one cell's modulus a fifth too high. The moduli are Voigt's averages, an upper bound. Neighbours are counted within 1.32 times the cation's usual distance to its three nearest anions, and their means are over the cations. The mean bond length averages each kind of bond's median. The formation energy is from the elements' crystals and molecules, whose runs had their own cutoff and k-meshes, with no correction. The electrons' responses are plain r²SCAN's. The spectrum is of independent electrons on a finer mesh, with the empty bands raised by HSE06's shift. Tauc's line is fitted where α is 30,000 to 200,000 per cm, and no gap is given where it ends well below the cells' lowest transitions. The index is at 633 nm, from ε∞ in a finite field, with that spectrum's dispersion.", "check_against_measurements": {"summary": "Against measurements on dense films and bulk glasses of oxides and oxynitrides, this method's mean error, and its root-mean-square error in a change, were: density 1% low and 5% (45 cases); Young's modulus 18% low and 21% (29 cases); index 1% high and 3% (34 cases); dielectric constant κ 3% low and 37% (76 cases); Tauc gap 13% low and 23% (31 cases, and 1 with no value). Over amorphous materials of all sorts, they were 1% high and 2% for 50 bond lengths, and 1% high and 13% for 53 coordination numbers. No formation energy or thermal conductivity was compared.", "properties": {"density": {"bar": "met", "least_change_taken_as_resolved": "12%"}, "Young's modulus": {"bar": "missed, with an error in a change of 21% (23% among films), against a bar of 11% and 64% for predicting no change", "least_change_taken_as_resolved": "26%"}, "refractive index": {"bar": "missed, with an error in a change of 4.1% among films, against a bar of 3.5% and 19% for predicting no change", "least_change_taken_as_resolved": "7%"}, "dielectric constant κ": {"bar": "missed, with an error in a change of 37% (45% among films), against a bar of 15% and 90% for predicting no change", "least_change_taken_as_resolved": "57%"}, "Tauc gap": {"bar": "missed, with an error in a change of 23%, against a bar of 9% and 39% for predicting no change", "least_change_taken_as_resolved": "26%"}, "mean bond length": {"bar": "missed, with an error in a change of 2.7% among films, against a bar of 2% and 22% for predicting no change", "least_change_taken_as_resolved": "4%"}, "mean coordination number": {"bar": "missed, with an error in a change of 13% (15% among films), against a bar of 10% and 69% for predicting no change", "least_change_taken_as_resolved": "17%"}}}, "atoms_in_the_cell": {"Ba": 10, "O": 70, "Ta": 24}, "density_g_per_cm3": 7.095, "youngs_modulus_gpa": 67.43, "mean_coordination": 6.559, "mean_bond_length_angstrom": 2.307, "formation_energy_ev_per_atom": -3.183, "static_dielectric_constant": 16.216, "refractive_index": 1.984, "tauc_gap_ev": 4.866, "bulk_modulus_gpa": 56.989, "shear_modulus_gpa": 25.879, "electronic_dielectric_constant": 3.799, "hse06_gap_between_levels_at_gamma_ev": 4.76, "failures": [], "structure_from_the_learned_potential": {"cubic_cell_side_angstrom": 11.758, "positions_angstrom": {"Ba": [[2.031, 1.963, 0.898], [9.91, 4.443, 0.466], [0.365, 9.328, 0.973], [11.418, 10.856, 9.167], [8.193, 3.718, 6.257], [5.153, 10.606, 7.148], [4.07, 5.021, 7.739], [9.281, 11.001, 4.098], [1.322, 0.731, 5.533], [7.57, 9.511, 11.181]], "O": [[4.127, 4.653, 5.148], [7.247, 4.465, 11.544], [6.52, 8.147, 6.356], [11.593, 4.574, 2.4], [11.712, 6.183, 10.655], [8.993, 8.731, 5.328], [7.164, 6.319, 3.233], [6.301, 4.187, 2.036], [5.791, 1.499, 2.386], [6.97, 9.496, 8.723], [5.817, 8.598, 1.366], [7.101, 8.972, 3.741], [2.274, 7.848, 2.431], [7.146, 7.068, 10.081], [4.742, 6.111, 0.758], [8.87, 6.281, 5.678], [3.498, 8.382, 11.64], [1.621, 5.863, 0.869], [8.985, 7.644, 8.094], [4.956, 11.31, 0.242], [5.382, 4.775, 10.024], [1.819, 3.399, 6.081], [10.923, 3.949, 5.05], [6.876, 5.678, 7.922], [9.109, 3.489, 3.064], [8.794, 0.852, 7.908], [1.76, 6.033, 7.036], [1.54, 5.25, 4.284], [11.509, 7.484, 8.235], [11.335, 7.319, 2.527], [3.078, 10.549, 5.326], [2.018, 8.017, 5.088], [11.204, 4.159, 7.715], [0.955, 10.39, 3.552], [5.123, 2.457, 0.141], [1.25, 2.57, 3.493], [3.772, 4.122, 2.67], [0.01, 0.16, 11.535], [5.803, 1.282, 6.39], [4.061, 9.558, 2.79], [3.727, 1.89, 4.497], [2.778, 0.779, 10.437], [6.257, 5.802, 5.382], [4.31, 9.98, 9.674], [0.514, 1.461, 8.348], [9.252, 0.071, 10.648], [10.134, 2.496, 10.025], [11.45, 9.126, 6.421], [6.267, 3.316, 4.335], [9.252, 5.515, 9.878], [7.083, 11.061, 1.65], [10.837, 2.068, 1.588], [5.635, 11.232, 4.245], [1.803, 9.676, 10.273], [1.749, 4.087, 9.07], [11.442, 6.581, 5.808], [0.496, 3.552, 11.084], [9.947, 10.91, 1.595], [2.347, 11.032, 1.003], [6.885, 0.91, 10.462], [3.282, 4.176, 11.456], [7.744, 3.303, 8.947], [4.53, 6.756, 3.271], [8.068, 1.768, 1.059], [7.673, 1.37, 4.121], [4.79, 7.649, 8.579], [10.123, 8.586, 10.669], [10.775, 1.3, 4.386], [2.356, 8.754, 7.888], [2.629, 6.54, 9.855]], "Ta": [[1.194, 7.838, 6.751], [5.523, 5.208, 3.679], [5.606, 1.368, 4.602], [11.055, 2.849, 3.41], [7.444, 2.682, 2.706], [7.324, 5.107, 9.705], [5.988, 10.011, 2.732], [2.46, 9.485, 3.957], [8.47, 1.579, 9.492], [3.18, 10.949, 11.131], [3.239, 8.394, 9.644], [4.106, 7.71, 1.574], [6.695, 7.745, 8.274], [2.861, 3.651, 4.205], [5.266, 4.384, 0.152], [0.122, 3.041, 9.153], [10.171, 0.586, 0.514], [6.178, 0.936, 0.505], [10.004, 7.712, 6.483], [1.781, 5.105, 10.828], [10.394, 7.062, 9.686], [0.495, 4.732, 6.16], [7.438, 7.27, 4.854], [0.915, 6.143, 2.61]]}}, "structure_relaxed_by_dft": {"cubic_cell_side_angstrom": 11.696, "positions_angstrom": {"Ba": [[1.99, 1.95, 0.914], [9.831, 4.452, 0.514], [0.34, 9.237, 0.894], [11.265, 10.767, 9.05], [8.23, 3.714, 6.198], [5.076, 10.503, 7.088], [4.017, 4.896, 7.725], [9.333, 10.897, 4.025], [1.288, 0.75, 5.595], [7.488, 9.438, 11.11]], "O": [[4.131, 4.644, 5.117], [7.208, 4.399, 11.492], [6.447, 8.09, 6.281], [11.6, 4.527, 2.373], [11.669, 6.199, 10.591], [8.92, 8.733, 5.337], [7.101, 6.327, 3.159], [6.268, 4.144, 2.036], [5.784, 1.463, 2.384], [6.95, 9.43, 8.626], [5.775, 8.564, 1.355], [7.089, 8.952, 3.686], [2.211, 7.863, 2.435], [7.088, 7.01, 10.019], [4.743, 6.089, 0.771], [8.873, 6.267, 5.594], [3.427, 8.317, 11.589], [1.642, 5.896, 0.881], [8.917, 7.561, 8.043], [4.935, 11.19, 0.316], [5.335, 4.735, 9.983], [1.848, 3.403, 6.082], [10.885, 3.955, 5.03], [6.837, 5.617, 7.857], [9.083, 3.479, 3.058], [8.84, 0.813, 7.85], [1.771, 6.036, 7.028], [1.545, 5.237, 4.293], [11.432, 7.495, 8.169], [11.212, 7.261, 2.532], [3.006, 10.534, 5.291], [2.025, 8.006, 5.034], [11.117, 4.162, 7.691], [0.847, 10.367, 3.526], [5.067, 2.414, 0.152], [1.258, 2.537, 3.519], [3.749, 4.089, 2.626], [0.021, 0.179, 11.396], [5.774, 1.257, 6.417], [4.037, 9.521, 2.782], [3.731, 1.882, 4.504], [2.823, 0.798, 10.389], [6.279, 5.756, 5.328], [4.349, 9.897, 9.694], [0.484, 1.449, 8.311], [9.172, 0.013, 10.57], [10.056, 2.445, 10.041], [11.404, 9.134, 6.366], [6.247, 3.295, 4.312], [9.207, 5.46, 9.84], [7.108, 11.016, 1.619], [10.804, 2.026, 1.598], [5.599, 11.168, 4.249], [1.794, 9.653, 10.189], [1.728, 4.044, 9.037], [11.42, 6.582, 5.757], [0.456, 3.574, 11.055], [9.948, 10.815, 1.527], [2.327, 10.971, 1.023], [6.815, 0.881, 10.374], [3.242, 4.149, 11.434], [7.711, 3.261, 8.877], [4.444, 6.729, 3.28], [8.05, 1.76, 1.03], [7.666, 1.355, 4.131], [4.751, 7.59, 8.501], [10.035, 8.554, 10.607], [10.702, 1.311, 4.423], [2.382, 8.769, 7.832], [2.622, 6.494, 9.783]], "Ta": [[1.213, 7.842, 6.7], [5.495, 5.193, 3.64], [5.604, 1.358, 4.623], [11.005, 2.831, 3.407], [7.422, 2.64, 2.702], [7.272, 5.049, 9.657], [5.962, 9.998, 2.694], [2.393, 9.495, 3.89], [8.419, 1.535, 9.422], [3.162, 10.884, 11.077], [3.23, 8.338, 9.588], [4.067, 7.685, 1.59], [6.655, 7.667, 8.199], [2.86, 3.626, 4.188], [5.217, 4.344, 0.183], [0.09, 3.028, 9.121], [10.121, 0.582, 0.469], [6.151, 0.907, 0.497], [9.973, 7.69, 6.445], [1.753, 5.094, 10.794], [10.311, 7.029, 9.621], [0.517, 4.738, 6.15], [7.417, 7.259, 4.8], [0.909, 6.14, 2.629]]}}, "run_times": ["melt and quench on the learned potential PET-MAD-S 1.6 (with VASP's single points, to correct its pressure), 6 runs (102 to 104 atoms): 6,111 to 14,255 s each on 4 vCPUs (AMD EPYC, Intel Xeon).", "r²SCAN+rVV10 relaxation in VASP, 6 runs (102 to 104 atoms): 958 to 7,433 s each on 16 vCPUs (AMD EPYC, Intel Xeon).", "r²SCAN response to a field in VASP, 4 runs (102 to 104 atoms): 1,470 to 3,365 s each on 16 vCPUs (AMD EPYC, Intel Xeon).", "r²SCAN+rVV10 force constants in VASP, 4 runs (102 to 104 atoms): 768 to 2,217 s each on 16 vCPUs (AMD EPYC, Intel Xeon).", "r²SCAN+rVV10 elastic constants in VASP, with no result: 2,991 s on 16 vCPUs (AMD EPYC).", "HSE06 levels in VASP, 4 runs (102 to 104 atoms): 301 to 724 s each on 16 vCPUs (AMD EPYC, Intel Xeon).", "r²SCAN optical spectrum in VASP, 4 runs (102 to 104 atoms): 701 to 1,643 s each on 16 vCPUs (AMD EPYC, Intel Xeon).", "r²SCAN+rVV10 elastic constants in VASP, 5 runs (102 to 104 atoms): 1,270 to 2,957 s each on 16 vCPUs (AMD EPYC, Intel Xeon)."]}